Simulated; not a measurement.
{"formula": "Er3CoSi3", "space_group": "C2/m", "property": "surface energy and work function", "of": {"face": "(0 1 0)", "termination": "Er3CoSi3, with Er3CoSi3 at 2.07 Å beneath it as cut"}, "method": {"name": "r²SCAN on a slab", "program": "our DFT code", "known_error": "In our r²SCAN tests on four faces of Fe and Ni, work functions were 0.25 to 1.0 eV too low, and Fe's mean surface energy matched measurement; other magnets' are untested."}, "notes": ["The slab was started in the crystal's magnetic order, and no other was tried at the face.", "The surface stress is rough: in our test on one face of a metal, it went from 0.8 to 1.9 N/m with the mesh and the thickness.", "The moments are sizes, for each element's outermost atoms, however deep those lie. Each is within a sphere whose radius is about 0.4 of its atom's shortest bond, so a change in that bond at the face changes the value by that alone.", "The cut breaks 25.0 Er–Si (2.86 to 3.09 Å), 6.2 Er–Co (2.99 to 3.23 Å), 6.2 Er–Er (3.54 to 3.57 Å) and 3.1 Co–Si (2.34 Å) bonds per nm², for the two new faces together.", "The slab is bare and stoichiometric. A learned potential (PET-OMat) chose its cut and starting positions, from which r²SCAN relaxed it. A reconstruction may have been missed, and no other thickness was tried.", "The remaining notes are on the crystal's structure and ground state.", "Er is calculated as trivalent, with its 4f electrons held in the core, so their moment and levels are left out. Its PAW file is pslibrary's, regenerated with an added f projector that was set by agreement with VASP.", "r²SCAN puts the magnetic metals Cr, Fe and Co too low in energy beside many of their compounds, so one that has been made can seem unstable, most of all where that element is among its competing phases.", "r²SCAN can give a metal moments that are too large, or that the real one lacks, and can choose the wrong order."], "values": {"surface_energy_J_per_m2": 1.81, "work_function_eV": 3.76, "tensile_surface_stress_averaged_over_directions_N_per_m": 1.4, "outer_atoms_move_out_from_slab_middle_A": {"Er": 0.0, "Si": -0.01, "Co": -0.23}, "moment_within_spheres_of_topmost_atoms_μB": {"Co": 1.31}, "their_moment_within_spheres_in_the_crystal_μB": {"Co": 0.99}}, "structure": {"cell": {"a": 10.292, "b": 4.143, "c": 13.332, "beta": 110.88}, "sites": [["Er", "4i", 0.0277, 0, 0.3809], ["Er", "4i", 0.1008, 0, 0.9201], ["Er", "4i", 0.2481, 0, 0.2274], ["Co", "4i", 0.2519, 0, 0.5867], ["Si", "4i", 0.3591, 0, 0.4557], ["Si", "4i", 0.3858, 0, 0.9236], ["Si", "4i", 0.4463, 0, 0.759]], "relaxed_in": "r²SCAN", "starting_structure": "a calculated one from the Materials Project", "slab": {"atoms": 84, "thickness_A": 12.4, "surface_cell": {"a": 10.29, "b": 13.33, "gamma": 110.9}}}, "ground_state": {"method": "r²SCAN", "program": "our DFT code", "energy_above_hull_meV_per_atom": 2, "magnetic_order_without_4f_moments": "antiferromagnetic"}, "run_times": {"this_property": ["The learned potential PET-OMat, first guess at the structure, which DFT may not use (28 atoms): 15 s on 4 vCPUs (Intel Xeon).", "The learned potential PET-OMat, screening and relaxations of candidate slabs, 4 runs: from 38 s (at most 96 atoms, 1 face) to 2.9 min (at most 96 atoms, 13 faces) on 16 vCPUs, summing to 7.0 min.", "Our DFT code, r²SCAN relaxation in a fixed cell, 5 runs (spin-polarised, cell with vacuum): from 2.1 min (28 atoms, 36 k-points, 5 steps) to 15 min (84 atoms, 12 k-points, 6 steps) on 16 vCPUs (Intel Xeon), summing to 27 min.", "Our DFT code, r²SCAN single point, 7 runs (spin-polarised): from 3.1 min (56 atoms, 42 k-points, cell with vacuum) to 43 min (84 atoms, 30 k-points, cell with vacuum) on 16 vCPUs (Intel Xeon), summing to 68 min.", "Together these used 27 vCPU-hours.", "These runs were for 4 cuts of its faces together."]}}